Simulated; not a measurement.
{"formula": "Na2Rh3O6", "space_group": "C2/m", "property": "magnetic ground state among collinear orders", "method": {"name": "r²SCAN", "program": "dft", "known_error": "On oxides and halides that come out as metals without a U in our tests, it told rightly whether a magnet has a net moment or is an antiferromagnet in 25 of 44, and gave moments to 32 of 38 that have no magnetic order. Its competing phases and elements may have used any of our builds. Put on one zero, their energies agreed within 0.13 meV per atom in nine of ten, but about one magnetic run in fifty ended in another state."}, "notes": ["The moments are spins alone, and a site's is that within a sphere whose radius is about 0.4 of its atom's shortest bond.", "A label such as Rh1 counts that element's sites, in the structure's order.", "Without a U, r²SCAN can turn an insulating oxide or halide with moments into a metal.", "r²SCAN can give a metal moments that are too large, or that the real one lacks, and can choose the wrong order."], "caution": "Some of these results are doubtful; see the notes after them.", "values": {"magnetic_order": "ferromagnetic", "kind_of_order_is_decided_in_this_method": false, "net_moment_μB_per_formula_unit": 0.99, "magnetisation_T": 0.09, "site_moments_μB": {"Rh1": 0.18, "Rh2": 0.18, "O1": 0.05, "O2": 0.05}, "spin_polarisation_at_fermi_level_percent": -69, "whole_band_gap_of_the_insulating_spin_eV": 1.94, "list_of_orders": [{"order": "parallel spins", "energy_meV_per_magnetic_atom": 0}, {"order": "spins opposed in all of the Rh1–Rh2 pairs at 5.53 Å", "energy_meV_per_magnetic_atom": 0.0}, {"order": "no moments", "energy_meV_per_magnetic_atom": 2.5}]}, "structure": {"cell": {"a": 5.328, "b": 9.208, "c": 5.536, "beta": 108.65}, "sites": [["Na", "4g", 0, 0.1668, 0], ["Rh", "2c", 0, 0, 0.5], ["Rh", "4h", 0, 0.3349, 0.5], ["O", "4i", 0.265, 0, 0.3059], ["O", "8j", 0.2281, 0.1684, 0.6894]], "relaxed_in": "r²SCAN", "starting_structure": "a calculated one from the Alexandria database"}, "ground_state": {"method": "r²SCAN", "program": "dft", "energy_above_hull_meV_per_atom": 22}, "notes_on_the_results": {"notes": ["By their coarse meshes of k-points, the list's energies can be several meV off.", "The polarisation is averaged over about 0.1 eV, and is negative since it favours the minority spin.", "The magnetic order is undecided, since the lowest states are too close to rank with confidence. One of them has opposed spins and no net moment, and the values are for another.", "No state is clearly lower than this one, of those found from 14 collinear starts. The list's distances and energies, per Rh, are from rougher runs with fewer k-points, on the structure relaxed from parallel spins. With the full k-points, and relaxed only where that promised a gain, the best other state lies 0.2 meV per Rh lower. That is so slight that parallel spins are shown by convention.", "It is a half-metal, with its gap in the majority spin. The polarisation's average reaches an edge of that gap, so the polarisation isn't a half-metal's 100% in the other spin, and the crystal may only be near one."]}}